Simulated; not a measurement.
{"formula": "BaTaAsO6", "space_group": "P312", "property": "large polarons", "method": {"name": "r²SCAN, by Fröhlich's model and Feynman's solution of it, from the band masses, the Born charges and the vibrations at Γ", "program": "dft", "known_error": "In our tests on six simple semiconductors and halides, the electrons' coupling lay within 20% of the value that follows from measurements in five (listed by Devreese, arXiv:cond-mat/0004497) and was half of it in CuCl (whose measured phonon we took from memory), and holes, edges of d or f bands and compounds of Pb, Bi or Po weren't tested."}, "notes": ["Spin–orbit coupling is left out. Where an edge is made of the levels of Ta or As, other than s levels, it can change that carrier's mass severalfold, and the other values change with the mass.", "Masses are in electron masses, at the polar phonons' energy from each band edge, and α is the Fröhlich coupling. The model leaves out short-range forces, which can trap a carrier whatever its α.", "Here k is in the reciprocal vectors of the cell that is given.", "The remaining notes are on the crystal's structure and ground state.", "In a wide-gap oxide of Ti, V, Nb, Ta, Mo or W, the gap in r²SCAN is typically 0 to 15% below the measured edge of absorption, by our tests."], "structure": {"cell": {"a": 5.161, "c": 5.735}, "sites": [["Ba", "1a", 0, 0, 0], ["Ta", "1d", "1/3", "2/3", 0.5], ["As", "1f", "2/3", "1/3", 0.5], ["O", "6l", 0.4017, 0.0203, 0.3137]], "relaxed_in": "r²SCAN", "starting_structure": "a calculated one from the Alexandria database"}, "values": {"electron_frohlich_coupling": 3.01, "electron_polaron_binding_meV": 169, "electron_polaron_mass_m_e": 1.3, "hole_frohlich_coupling": 4.51, "hole_polaron_binding_meV": 274, "hole_polaron_mass_m_e": 6.4, "mean_longitudinal_polar_phonon_meV": 56}, "ground_state": {"method": "r²SCAN", "program": "dft", "energy_above_hull_meV_per_atom": 70, "magnetic_order": "none"}, "notes_on_the_results": {"notes": ["ε∞ is 3.59 and ε₀ is 13.7, and 1/ε∞ − 1/ε₀, as a mean over directions, is 0.207. The longitudinal polar modes that screen most lie between 16 and 87 meV. One mean stands for them only roughly.", "Electrons, at Γ: the conductivity mass is 0.66, and α uses ⟨√m⟩² = 0.72. Summed over the polar modes, α is 3.01, and with a mean phonon of 54 meV the length √(ħ/2mω) is 9.9 Å. The polaron is bound by 169 meV, and its mass is 1.3. By direction and band, the masses run from about 0.50 to 1.9 or more, so one mass stands for them only roughly.", "Holes, at Γ: the conductivity mass is 1.7, and α uses ⟨√m⟩² = 1.8. Summed over the polar modes, α is 4.51, and with a mean phonon of 57 meV the length √(ħ/2mω) is 6.1 Å. The polaron is bound by 274 meV, and its mass is 6.4. Another valley at a point near k = (0.67, −0.33, 0.22), 0.13 eV further from the gap, is left out."]}, "run_times": {"this_property": ["r²SCAN DFPT Γ-point phonons, permittivity and Born charges with their ground state (9 atoms, 81 k-points, further k-points of its own for the field's response): 13 s on 16 vCPUs (Intel Xeon).", "r²SCAN single point with band energies, 4 runs (9 atoms, 81 k-points): from 12 s (bands at 21 k-points) to 18 s (bands at 56 k-points) on 4 vCPUs (Intel Xeon), summing to 57 s.", "Together these used 7.3 vCPU-minutes."]}}